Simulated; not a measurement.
{"formula": "CaCF", "space_group": "C2/m", "property": "band gap", "method": {"name": "HSE06, without phonons or spin–orbit coupling, but for the values that name the coupling", "program": "dft"}, "notes": ["HSE06's band edges were sought on its k-mesh, at points where the ground state's bands lie at or near their edges, and where its own levels pointed to a narrower gap. So a place that symmetry doesn't fix is usually taken from those bands, and is only rough.", "Coordinates of k are in the reciprocal axes of the conventional cell."], "structure": {"cell": {"a": 5.716, "b": 5.266, "c": 5.98, "beta": 104.76}, "sites": [["Ca", "4i", 0.1986, 0, 0.2759], ["C", "4g", 0, 0.3811, 0], ["F", "4h", 0, 0.2447, 0.5]], "relaxed_in": "r²SCAN", "starting_structure": "a calculated one from the Alexandria database"}, "values": {"band_gap_eV": 4.47, "gap_type": "indirect", "valence_top_at": "near k = (0.45, 0, −0.1)", "conduction_bottom_at": "zone-boundary point k = (0, 0, 0.5)", "least_direct_gap_eV": 4.68, "least_direct_gap_at": "zone-boundary point k = (0, 0, 0.5)", "band_gap_with_spin_orbit_eV": 4.47}, "ground_state": {"method": "r²SCAN", "program": "dft", "energy_above_hull_meV_per_atom": 72, "band_gap_eV": 3.57, "magnetic_order": "none"}, "notes_on_the_results": {"notes": ["Spin–orbit coupling doesn't change the gap in r²SCAN on this structure, and so is taken not to change HSE06's."], "on_the_method": {"known_error": "In our tests on ten ionic halides to which it gave 4 to 6 eV, HSE06 was 1.1 to 2.6 eV narrower than the measured band gap."}}, "run_times": {"this_property": ["HSE06 single point with band energies, 2 runs (6 atoms, 60 k-points): 6 s (bands at 1 k-point) and 14 s (bands at 3 k-points) on 16 vCPUs (Intel Xeon).", "r²SCAN+SOC single point with band energies (6 atoms, 128 k-points, with a search for the band edges over many further k-points): 4 s on 16 vCPUs (AMD EPYC).", "Together these used 6.4 vCPU-minutes.", "Of these, the runs added for a study of the band edges with spin–orbit coupling (methods run: r²SCAN+SOC) used 64 vCPU-seconds.", "A calculation may also rest on runs that weren't added for it."]}}